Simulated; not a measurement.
{"formula": "GaRuSbO6", "space_group": "P4_2nm", "property": "orbital make-up of the electronic states", "method": {"name": "r²SCAN, with Löwdin's projections of the states", "program": "our DFT code", "known_error": "In our tests on 61 crystals, our DFT code and VASP agreed within 0.05 eV on a centre and 1 point on a share nine times in ten, but another choice of orbitals often changes a share by 10 to 60% of itself, and typically moves a centre by 0.1 eV, or by 0.3 for an early metal's d and 0.7 for a metal's p."}, "notes": ["Our DFT code projects the states on free atoms' orbitals, made orthogonal by Löwdin's method, and our own script averages over energy, so counts and shares are approximate.", "A shell's centre is the mean energy of the middle 80% of its filled states, over all its element's atoms, and its marks are the means around their 10% and 90% points. Its count includes its share of the bonds, so a formally empty shell has one too.", "What a shell has below the lowest energy that is counted, as in the 2s bands of N, O and F, is left out, so its count can be short.", "Energies are from the valence-band top, and states are counted down to −12 eV, or −17 for Ga 4s and Sb 5s. A shell may have gaps between its marks, so its centre is a mean and needn't be a level. Weight in a distant band can pull a mark far out, and the centre too.", "The shares of the highest filled and the lowest empty state are means over any states that are degenerate with them. Those within 0.3 eV can differ, since a flatter band nearby can outweigh that state.", "The rest of the states lies in shells that aren't named, such as most elements' outer s, or in no orbital, as between the atoms. Most metals' empty p shells aren't projected on, so their neighbours' counts and shares take in part of that weight.", "These states are calculated without spin–orbit coupling, which would split Sb 5p.", "The remaining notes are on the crystal's structure and ground state.", "The magnetic orders were compared without spin–orbit coupling, which is strong on Ru, and can change which is lowest.", "r²SCAN can choose the wrong magnetic order, or give one to a crystal that really has none."], "caution": "The crystal's structure or ground state is in some doubt; see the notes after the results.", "structure": {"cell": {"a": 4.57, "c": 9.261}, "sites": [["Ga", "2a", 0, 0, 0], ["Ru", "2a", 0, 0, 0.3334], ["Sb", "2a", 0, 0, 0.6668], ["O", "4c", 0.1922, 0.1922, 0.1643], ["O", "4c", 0.1949, 0.1949, 0.4994], ["O", "4c", 0.1956, 0.1956, 0.8336]], "relaxed_in": "r²SCAN", "starting_structure": "a calculated one from the Alexandria database"}, "values": {"filled_shells": {"Ga 4s": {"electrons_per_atom": 0.5, "centre_eV": -7.24, "lower_mark_eV": -9.2, "upper_mark_eV": -3.3}, "Ga 4p": {"electrons_per_atom": 0.7, "centre_eV": -5.35, "lower_mark_eV": -7.4, "upper_mark_eV": -2.8}, "Ru 4d": {"electrons_per_atom": 5.8, "centre_eV": -3.29, "lower_mark_eV": -7.0, "upper_mark_eV": -0.4}, "Sb 5s": {"electrons_per_atom": 0.8, "centre_eV": -9.24, "lower_mark_eV": -10.0, "upper_mark_eV": -4.0}, "Sb 5p": {"electrons_per_atom": 1.1, "centre_eV": -6.07, "lower_mark_eV": -7.7, "upper_mark_eV": -3.3}, "O 2p": {"electrons_per_atom": 4.9, "centre_eV": -4.07, "lower_mark_eV": -7.3, "upper_mark_eV": -1.9}}, "shares_within_0.3_eV_of_the_valence_band_top_percent": {"Ru 4d": 75, "O 2p": 18, "Sb 5s": 2, "Sb 5p": 1, "Ga 4p": 1, "Ga 4s": 1, "the rest": 2}, "shares_within_0.3_eV_of_the_conduction_band_bottom_percent": {"Ru 4d": 69, "O 2p": 25, "Sb 5p": 1, "Sb 5s": 1, "Ga 4p": 1, "Ga 4s": 1, "the rest": 2}, "shares_of_the_highest_filled_state_percent": {"Ru 4d": 75, "O 2p": 19, "Sb 5s": 1, "Sb 5p": 1, "Ga 4p": 1, "the rest": 3}, "shares_of_the_lowest_empty_state_percent": {"Ru 4d": 67, "O 2p": 25, "Sb 5s": 2, "Sb 5p": 1, "Ga 4s": 1, "Ga 4p": 1, "the rest": 2}}, "ground_state": {"method": "r²SCAN", "program": "our DFT code", "energy_above_hull_meV_per_atom": 9, "magnetic_order": "antiferromagnetic"}, "notes_on_the_results": {"notes": ["The remaining notes are on the crystal's structure and ground state.", "Without a U, the gap in r²SCAN of a compound with moments on an open d shell can be several times too narrow."]}, "run_times": {"this_property": ["Our DFT code, r²SCAN single point with density of states (36 atoms, 5×5×5 k-mesh, 9×9×9 k-mesh for the density of states, spin-polarised): 1.9 min on 16 vCPUs (AMD EPYC)."]}}